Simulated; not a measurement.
{"formula": "BiTa3O9", "space_group": "P2_1/m", "property": "lattice thermal conductivity", "of": {"temperature_K": 300}, "method": {"name": "harmonic phonons by finite displacements in r²SCAN", "program": "Our DFT code for the forces and phonopy 4.13 for the interpolation, with our own scripts for the force constants and sums", "known_error": "In our tests of r²SCAN, 11 of 136 crystals with a measured structure had an imaginary mode, and in 7 crystals whose lowest mode was at 20i to 73i cm⁻¹, VASP's lay within 9 cm⁻¹ of it."}, "notes": ["The vibrations are calculated without spin–orbit coupling, which can shift them with such heavy atoms.", "The remaining notes are on the crystal's structure and ground state.", "With spin–orbit coupling a gap in r²SCAN is usually too narrow, so it needn't be nearer the real one than the gap without."], "caution": "Some of these results are doubtful; see the notes after them.", "values": {"conductivity_W_per_m_K": null}, "structure": {"cell": {"a": 5.393, "b": 7.545, "c": 8.25, "beta": 92.55}, "sites": [["Bi", "2e", 0.0409, 0.25, 0.438], ["Ta", "2a", 0, 0, 0], ["Ta", "4f", 0.4729, 0.0062, 0.6995], ["O", "2e", 0.087, 0.25, 0.9838], ["O", "2e", 0.3518, 0.25, 0.6601], ["O", "2e", 0.435, 0.25, 0.3122], ["O", "4f", 0.1573, 0.5563, 0.789], ["O", "4f", 0.2664, 0.537, 0.4681], ["O", "4f", 0.3176, 0.55, 0.1228]], "relaxed_in": "r²SCAN", "starting_structure": "a calculated one from the Alexandria database"}, "ground_state": {"method": "r²SCAN", "program": "our DFT code", "energy_above_hull_meV_per_atom": 11, "magnetic_order": "none"}, "notes_on_the_results": {"notes": ["No conductivity was calculated, since the Boltzmann equation needs every phonon to be real.", "There are imaginary modes at 4 of the 8 wavevectors that were calculated. The lowest calculated mode is 64i cm⁻¹ at Γ. It has 79% of its kinetic energy on Ta and 19% on O, and moves the atoms mostly along b. Ta moves furthest. So the crystal would distort at 0 K, unless zero-point motion prevents it. Heat can make such a structure stable, which harmonic phonons can't show.", "The remaining notes are on the crystal's structure and ground state.", "Without spin–orbit coupling, a wide gap in r²SCAN of an oxide of Bi is typically within about 10% of the measured edge of absorption."]}, "run_times": {"this_property": ["Our DFT code, r²SCAN single point, 196 runs: from 11 s (26 atoms, 64 k-points) to 89 s (52 atoms, 32 k-points) on 16 vCPUs (AMD EPYC), summing to 2.4 h.", "Our DFT code, r²SCAN DFPT permittivity and Born charges with their ground state (26 atoms, 24 k-points, further k-points of its own for the field's response): 36 s on 16 vCPUs (AMD EPYC).", "phonopy, phonon spectrum and thermal properties from given force constants (26 atoms): 8 s on 4 vCPUs (AMD EPYC).", "phonopy, phonon density of states from given force constants (26 atoms): 4 s on 4 vCPUs (AMD EPYC).", "Together these used 38 vCPU-hours."]}}